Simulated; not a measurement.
{"formula": "KCuP2O6", "space_group": "C2/c", "property": "relaxed structure and formation energy", "method": {"name": "r²SCAN", "program": "dft", "known_error": "On oxides and halides in our tests, it missed measured formation enthalpies by 0.07 eV per atom and volumes by 1% on average. Its competing phases and elements may have used any of our builds. Put on one zero, their energies agreed within 0.13 meV per atom in nine of ten, but about one magnetic run in fifty ended in another state."}, "notes": ["A learned potential took the relaxation's first steps, and DFT finished it. No distortion of lower symmetry was looked for, except any that an order of spins or orbitals brings, so the crystal may be unstable against one.", "The hull is built from a list of measured and predicted phases of these elements, in the same method. Most of those were relaxed by a learned potential and then loosely by DFT, which in a few left the potential's cell as it was.", "In our tests the cohesive energies of 22 transition metals missed by 0.4 eV per atom on average, and a compound carries its elements' errors in proportion.", "A label such as O1 counts that element's sites, in the structure's order.", "The formation energy is relative to bcc K, fcc Cu, black P (measured enthalpies usually start from red P or else from white P, which lies higher) and O₂ molecules.", "Our list of phases has no other structure of this formula, so none was compared.", "r²SCAN binds monovalent Cu in oxides too weakly against divalent Cu and the metal, by about 0.1 eV for each Cu atom in our test against measurement. So it makes Cu₂O unstable against CuO and Cu, though the real one is stable.", "r²SCAN puts Cu's and Ag's filled d levels too high, so such a compound's gap is typically 0.8 to 1.5 eV too narrow, and can close."], "structure": {"cell": {"a": 10.545, "b": 11.883, "c": 4.656, "beta": 99.09}, "sites": [["K", "4e", 0, 0.1222, 0.25], ["Cu", "4e", 0, 0.6755, 0.25], ["P", "8f", 0.2106, 0.4253, 0.1751], ["O", "8f", 0.1248, 0.3271, 0.0761], ["O", "8f", 0.1486, 0.0882, 0.7876], ["O", "8f", 0.1647, 0.4673, 0.4703]], "relaxed_in": "r²SCAN", "before_relaxation": {"source": "a calculated one from the Alexandria database", "space_group": "C2/c", "cell": {"a": 10.935, "b": 12.475, "c": 4.676, "beta": 100.04}, "sites": [["K", "4e", 0, 0.1255, 0.25], ["Cu", "4e", 0, 0.6644, 0.25], ["P", "8f", 0.2157, 0.4276, 0.1648], ["O", "8f", 0.13, 0.3345, 0.0622], ["O", "8f", 0.1474, 0.0883, 0.7946], ["O", "8f", 0.1724, 0.4679, 0.4612]]}}, "values": {"formation_energy_eV_per_atom": -2.061, "energy_above_hull_meV_per_atom": 62, "cohesive_energy_eV_per_atom": 4.92, "band_gap_eV": 3.2, "gap_is_direct": true, "least_direct_gap_eV": 3.2, "density_g_per_cm3": 3.0, "volume_Å3_per_atom": 14.4, "magnetic_order": "none", "dimensions_of_bonding": 3, "is_polar": false, "nearest_neighbours_Å": {"P–O": 1.48, "Cu–O": 1.85, "K–O": 2.76}, "neighbours": {"K": "8 O (2 at 2.76, 2 at 2.88 and 4 at 2.94 Å)", "Cu": "2 O at 1.85 Å (178° apart)", "P": "4 O at 1.48 to 1.62 Å", "O1": "1 P at 1.50 Å, 1 Cu at 1.85 Å (P–O–Cu 126°) and 1 K at 2.94 Å", "O2": "1 P at 1.48 Å and 3 K (1 at 2.76, 1 at 2.88 and 1 at 2.94 Å)", "O3": "2 P at 1.61 and 1.62 Å (130° apart)"}, "shortest_distances_of_other_pairs_Å": {"K–Cu": 3.35, "K–K": 3.72}, "lowest_mixture_of_other_formulas": [{"formula": "K2CuP4O12", "space_group": "Cc", "share_of_atoms": 0.95, "formation_energy_eV_per_atom": -2.235, "structure_is_from": "the Materials Project"}, {"formula": "Cu", "share_of_atoms": 0.05}], "energy_above_that_mixture_meV_per_atom": 62}, "notes_on_the_results": {"notes": ["Through its 4 O, P shares corners with 2 P (P–O–P 130°). That count leaves out K and Cu.", "No moments survive from a start with parallel spins.", "The band gap is direct, at Γ."]}, "run_times": {"relaxation_and_ground_state": ["The learned potential PET-MAD, first guess at the structure, which DFT may not use (20 atoms): 9 s on 4 vCPUs (AMD EPYC).", "r²SCAN single point (20 atoms, 36 k-points, spin-polarised): 27 s on 4 vCPUs (Intel Xeon).", "r²SCAN single point (20 atoms, 144 k-points): 12 s on 16 vCPUs (Intel Xeon).", "r²SCAN relaxation (20 atoms, 36 k-points, 6 steps): 5 s on 16 vCPUs (AMD EPYC).", "r²SCAN single point with band energies (20 atoms, 36 k-points, bands at 64 k-points): 9 s on 16 vCPUs (Intel Xeon).", "r²SCAN single point with band energies (20 atoms, 36 k-points, bands at 18 k-points): 17 s on 4 vCPUs (Intel Xeon).", "Together these used 10 vCPU-minutes."]}}